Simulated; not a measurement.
{"formula": "SrCe2O4", "space_group": "Pnma", "property": "orbital make-up of the electronic states", "method": {"name": "r²SCAN+U (U = 1 eV on Ce), with Löwdin's projections of the states", "program": "dft", "known_error": "We haven't tested it with a U on an f shell, and without a U another choice of orbitals often changes a share by 10 to 60% of itself, and typically moves a centre by 0.1 eV, or by 0.3 for an early metal's d and 0.7 for a metal's p."}, "notes": ["The DFT code projects the states on free atoms' orbitals, made orthogonal by Löwdin's method, and our own script averages over energy, so counts and shares are approximate.", "A shell's centre is the mean energy of the middle 80% of its filled states, over all its element's atoms, and its marks are the means around their 10% and 90% points. Its count includes its share of the bonds, so a formally empty shell has one too.", "What a shell has below the lowest energy that is counted, as in the 2s bands of N, O and F, is left out, so its count can be short.", "Energies are from the valence-band top, and states are counted down to −12 eV. A shell may have gaps between its marks, so its centre is a mean and needn't be a level. Weight in a distant band can pull a mark far out, and the centre too.", "The U lowers the filled states of the shell that it acts on and raises the empty ones, so these figures depend on its size.", "The shares of the highest filled and the lowest empty state are means over any states that are degenerate with them. Those within 0.3 eV can differ, since a flatter band nearby can outweigh that state.", "The rest of the states lies in shells that aren't named, such as most elements' outer s, or in no orbital, as between the atoms. Most metals' empty p shells aren't projected on, so their neighbours' counts and shares take in part of that weight.", "The empty d shell of Sr is projected on for the shares, and not for the counts.", "The d shells of Sr and Ce are wide enough to take in part of the neighbours' states, so their weight in the filled states can be too high.", "These states are calculated without spin–orbit coupling, which would split Ce 4f.", "The remaining notes are on the crystal's structure and ground state.", "In our tests on UO₂, CeO₂ and CeF₃, the gap in r²SCAN+U was about 1 to 3 eV too narrow (against the measured gaps in Chen and Kaltsoyannis, J. Phys. Chem. C 126, 11426, 2022; Lukens et al., Chemical Science, 2023; and Itoh et al., Journal of Luminescence, 2009).", "r²SCAN+U can choose the wrong magnetic order, or give one to a crystal that really has none."], "caution": "The crystal's structure or ground state is in some doubt; see the notes after the results.", "structure": {"cell": {"a": 10.275, "b": 3.599, "c": 12.342}, "sites": [["Sr", "4c", 0.2473, 0.25, 0.1462], ["Ce", "4c", 0.4089, 0.25, 0.3891], ["Ce", "4c", 0.4299, 0.25, 0.8844], ["O", "4c", -0.0048, 0.25, 0.2867], ["O", "4c", 0.1398, 0.25, 0.5137], ["O", "4c", 0.2217, 0.25, 0.8088], ["O", "4c", 0.4324, 0.25, 0.5832]], "relaxed_in": "r²SCAN+U (U = 1 eV on Ce)", "starting_structure": "a calculated one from the Materials Project"}, "values": {"filled_shells": {"Ce 5d": {"electrons_per_atom": 1.2, "centre_eV": -4.86, "lower_mark_eV": -5.5, "upper_mark_eV": -3.9}, "Ce 4f": {"electrons_per_atom": 1.2, "centre_eV": -0.69, "lower_mark_eV": -3.9, "upper_mark_eV": 0.0}, "O 2p": {"electrons_per_atom": 4.9, "centre_eV": -4.31, "lower_mark_eV": -5.3, "upper_mark_eV": -3.4}}, "shares_within_0.3_eV_of_the_valence_band_top_percent": {"Ce 4f": 97, "Ce 5d": 1, "O 2p": 1}, "shares_within_0.3_eV_of_the_conduction_band_bottom_percent": {"Ce 5d": 45, "Sr 4d": 25, "Ce 4f": 18, "O 2p": 9, "the rest": 3}, "shares_of_the_highest_filled_state_percent": {"Ce 4f": 99}, "shares_of_the_lowest_empty_state_percent": {"Ce 5d": 46, "Sr 4d": 31, "Ce 4f": 10, "O 2p": 10, "the rest": 3}, "other_spins_edge_below_the_valence_band_top_eV": 3.08, "other_spins_edge_above_the_conduction_band_bottom_eV": 0.16, "top_and_bottom_have_opposite_spins": false}, "ground_state": {"method": "r²SCAN+U", "program": "dft", "energy_above_hull_meV_per_atom": 21, "magnetic_order": "ferromagnetic", "kind_of_order_is_decided_in_this_method": false}, "notes_on_the_results": {"notes": ["The remaining notes are on the crystal's structure and ground state.", "The magnetic order is undecided, since the lowest states are too close to rank with confidence.", "The gap depends on the order: in r²SCAN+U and on the same k-points, another state, with opposed spins and no net moment, has a gap that is 0.13 eV wider.", "The electrons with a U may settle in several states, and this is the lowest that a search found in this cell."]}, "run_times": {"this_property": ["r²SCAN+U single point with density of states, 2 runs (28 atoms, 72 k-points, 480-point k-mesh for the density of states, spin-polarised): 1.7 to 1.8 min each on 16 vCPUs (AMD EPYC).", "Of these, the runs added for the analysis of the shells (methods run: r²SCAN+U) used 27 vCPU-minutes.", "Of these, the runs added for the analysis of the band edges (methods run: r²SCAN+U) used 28 vCPU-minutes.", "A calculation may also rest on runs that weren't added for it."]}}